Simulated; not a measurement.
{"formula": "CdTeO4", "space_group": "P2/c", "property": "refractive index and optical absorption", "method": {"name": "r²SCAN by independent particles, moved to HSE06's gap, without excitons, local fields, phonons or spin–orbit coupling", "program": "dft", "known_error": "In our tests on 54 crystals with direct gaps over 1.2 eV, it missed the refractive index measured below the gap by 3% on average, while Abbe numbers were about a quarter too high, and absorption near the edge was often only half the measured."}, "notes": ["If p, d or f levels of Te form a band edge, spin–orbit coupling mixes them, which can brighten a weak or forbidden transition, though not one that parity forbids, and can shrink the spread between polarisations.", "The onsets share the error of HSE06's gap. In our tests on 31 oxides and halides of Zn, Cd, Ga, In, Ge, Sn or Sb, HSE06's gap was nearly always narrower than the measured one, by 0.55 eV on average.", "The remaining notes are on the crystal's structure and ground state.", "The gap of an oxide of Zn, Cd, In or tetravalent Sn in r²SCAN is often half the real one."], "values": {"refractive_index_at_long_wavelengths": 1.99, "electronic_permittivity": 3.97, "refractive_index_at_589_nm": 2.06, "refractive_index_at_589_nm_by_polarisation": {"at 17° from a": 2.02, "along b": 2.06, "at 22° from c": 2.09}, "birefringence_at_long_wavelengths": 0.06, "birefringence_at_589_nm": 0.064, "abbe_number": null, "onset_of_direct_absorption_at_1_per_μm_eV": 3.02, "onset_above_band_gap_eV": 0.7, "onset_of_direct_absorption_at_10_per_μm_eV": 4.05, "direct_absorption_at_589_nm_per_μm": 0, "efficiency_of_an_ideal_solar_cell_0.5_μm_thick_by_direct_absorption_percent": 3.9}, "structure": {"cell": {"a": 5.055, "b": 5.862, "c": 5.186, "beta": 94.43}, "sites": [["Cd", "2e", 0, 0.1726, 0.25], ["Te", "2f", 0.5, 0.6577, 0.25], ["O", "4g", 0.2537, 0.1349, 0.612], ["O", "4g", 0.2969, 0.4044, 0.0555]], "relaxed_in": "r²SCAN", "starting_structure": "a calculated one, made by putting other elements into a structure from the Materials Project or the Crystallography Open Database and relaxing it with the learned potential PET-OMat"}, "ground_state": {"method": "r²SCAN", "program": "dft", "energy_above_hull_meV_per_atom": 12, "magnetic_order": "none"}, "notes_on_the_results": {"notes": ["Every transition is moved up by 1.06 eV, which makes the least direct gap 2.72 eV, as in HSE06. The band gap in HSE06 is 2.32 eV, and without phonons nothing is absorbed between the two.", "The transition across r²SCAN's least direct gap, at Γ, is weak: its Kane energy 2|p|²/m is 0.15 eV, as a mean over polarisations. The first transition at that point whose mean Kane energy is 1 eV or more lies 0.50 eV higher.", "Direct absorption that is under 1 per μm, but can still matter in a thick piece, begins at the least direct gap of 2.72 eV.", "Some polarisation reaches 1 per μm at 2.94 eV, and at 3.18 eV all of them do, a spread of 0.24 eV. The first polarisation lies at 3° from a and the last along b, 90° apart.", "Up to 10 eV, the mean ε₂, smoothed by 0.1 eV, has a peak of 2.1 at 5.7 eV.", "The mean index rises by 0.0581 from 656 to 486 nm, for an Abbe number of 18.2, which doesn't count, since the crystal absorbs at or near those wavelengths.", "Sunlight (AM1.5G) offers 8.7 mA/cm² above the band gap of 2.32 eV, of which a film 500 nm thick on a mirror, with no reflection at its front, absorbs 2.1 by direct transitions. With only the radiative loss of a perfect absorber with that gap, a film's efficiency would be 3.9%. With so indirect a gap a real film also absorbs with a phonon's help, as silicon does, and could be far more efficient.", "The remaining notes are on the crystal's structure and ground state.", "The crystal lies 12 meV per atom above another structure of this formula, one built by analogy with a form of CaTeO₄, in space group Pbcn."]}, "run_times": {"this_property": ["HSE06 single point with band energies (12 atoms, 112 k-points, bands at 5 k-points): 21 s on 16 vCPUs (AMD EPYC).", "r²SCAN single point with independent-particle optics (12 atoms, 108 k-points, 95 bands, k·p interpolation between the k-points): 43 s on 4 vCPUs (AMD EPYC).", "r²SCAN single point with independent-particle optics (12 atoms, 108 k-points, 1 k-point for the optics, 18 empty bands): 13 s on 4 vCPUs (AMD EPYC).", "Together these used 9.3 vCPU-minutes."]}}